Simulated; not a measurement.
{"material": "amorphous La₀.₇Zn₀.₃O₁.₃₅ on 4H-SiC", "family": "amorphous insulators on GaN and silicon carbide", "design": {"channel": "4H-SiC", "host": "La", "guest": "Zn", "share": 0.3, "nitrogen": 0}, "what": "one cell of amorphous La₀.₇Zn₀.₃O₁.₃₅", "formula": "La30Zn13O58", "method": "Quenched from the melt with the learned potential PET-MAD, which also gave the vibrations, and relaxed with its cell in r²SCAN (our DFT code). The gap with vibrations is from one snapshot, so its difference from the gap at rest is noisy. A gap is at Γ. It passes over one filled level for every 20 anions, and up to as many empty ones that are spread over fewer than ten atoms. The optical permittivity is from r²SCAN in VASP.", "check_against_measurements": {"summary": "Barriers for holes were compared with 18 photoemission values from three groups, mostly of simple oxides on GaN. A change of insulator within one group's values was 0.63 eV off, against 1.03 eV for predicting no change, but among the metal oxides alone it was hardly better than predicting no change. Barriers for electrons failed the same check (1.6 eV off, no better than no change), and oxynitrides, the interface's own dipole and the other properties are unchecked.", "properties": {"barrier for holes": {"bar": "missed, with an error in a change of 0.63 eV, where 0.5 was allowed and predicting no change gives 1.03", "least_change_taken_as_resolved": "0.65 eV"}}, "failed": {"barrier for electrons": "an error in a change of 1.63 eV, against a bar of 0.50 and 1.60 for predicting no change"}}, "known_limit": "Against 12 measured cases on GaN and SiC, ten of this method's conduction edges were within about 0.8 eV, as often high as low. MgO's was about 3 eV too low, and that of an oxide of Al and Ti 1.5 eV too high. So a change in the barrier for electrons between insulators was no better than predicting none.", "caveats": ["By our own rule, a cell is partly crystallised if its cations' strongest Bragg peak is over half a perfect crystal's. Glassy ones have 0.15 to 0.4 of it, and some lie between.", "The hybrid's gaps of these glasses can miss those of real films by about 2 eV either way. Silica's is 9.9 eV against a measured 8.9 (Afanas'ev and Stesmans, 2000), and MgO's barriers on GaN are 2.3 eV for holes and 0.1 for electrons, against a measured 1.2 and 2.8 (Supardan and colleagues, 2019)."], "quench_ps": 14.1, "partly_crystallised": false, "density_g_cm3": 5.866, "optical_permittivity_zz": 4.068, "gap_ev": {"r2scan": 3.187, "hse06": 4.219, "dielectric_dependent_pbe0": 4.913, "dielectric_dependent_pbe0_with_vibrations": 4.676}, "cations": {"La": {"anions_around": 6.133, "median_bond_angstrom": 2.454}, "Zn": {"anions_around": 3.846, "median_bond_angstrom": 1.963}}, "largest_force_left_ev_angstrom": 0.022, "structure_from_learned_potential": {"lattice_angstrom": [[11.803, 0.0, 0.0], [0.0, 11.803, 0.0], [0.0, 0.0, 11.803]], "sites_fractional": [["O", 0.5119, 0.0843, 0.6077], ["La", 0.79, 0.1701, 0.6658], ["La", 0.4025, 0.9609, 0.2809], ["O", 0.9655, 0.9334, 0.9755], ["La", 0.5125, 0.6669, 0.4225], ["O", 0.9602, 0.8017, 0.7693], ["O", 0.0882, 0.2207, 0.1391], ["La", 0.7738, 0.3496, 0.9295], ["O", 0.4063, 0.2994, 0.723], ["O", 0.6826, 0.99, 0.0376], ["La", 0.5547, 0.4989, 0.1499], ["O", 0.4677, 0.8528, 0.4299], ["O", 0.2442, 0.2962, 0.9374], ["O", 0.4551, 0.928, 0.0917], ["Zn", 0.8174, 0.5371, 0.1168], ["La", 0.3496, 0.4792, 0.6742], ["O", 0.2498, 0.924, 0.409], ["O", 0.8066, 0.5055, 0.2756], ["La", 0.5927, 0.6722, 0.7393], ["O", 0.9942, 0.9413, 0.2375], ["O", 0.4207, 0.6722, 0.0759], ["La", 0.1296, 0.2878, 0.4766], ["O", 0.4318, 0.0838, 0.8628], ["Zn", 0.8618, 0.9064, 0.8337], ["O", 0.6295, 0.3319, 0.0642], ["O", 0.2353, 0.0947, 0.5904], ["O", 0.4896, 0.5839, 0.5937], ["O", 0.02, 0.8943, 0.5005], ["O", 0.3224, 0.375, 0.5046], ["O", 0.003, 0.6907, 0.3026], ["La", 0.1414, 0.7234, 0.7426], ["Zn", 0.3233, 0.4681, 0.3698], ["La", 0.6175, 0.8024, 0.0553], ["O", 0.4558, 0.1903, 0.0916], ["O", 0.789, 0.0454, 0.8209], ["O", 0.5482, 0.8537, 0.6623], ["O", 0.8238, 0.2179, 0.2724], ["La", 0.876, 0.7917, 0.5917], ["O", 0.0223, 0.5614, 0.8279], ["La", 0.7925, 0.7293, 0.3042], ["Zn", 0.1322, 0.1843, 0.9885], ["O", 0.0335, 0.6604, 0.5812], ["O", 0.8497, 0.7064, 0.099], ["O", 0.4999, 0.804, 0.8913], ["La", 0.1514, 0.0418, 0.2222], ["La", 0.3633, 0.9137, 0.5987], ["O", 0.1444, 0.5983, 0.1119], ["Zn", 0.8359, 0.041, 0.992], ["La", 0.8968, 0.045, 0.3878], ["La", 0.4602, 0.231, 0.4368], ["O", 0.2701, 0.7444, 0.5951], ["La", 0.6331, 0.9504, 0.4827], ["Zn", 0.286, 0.6655, 0.1794], ["O", 0.8302, 0.1948, 0.0345], ["La", 0.1536, 0.7495, 0.429], ["O", 0.0759, 0.1344, 0.8396], ["O", 0.8866, 0.3262, 0.7609], ["La", 0.7953, 0.3492, 0.4112], ["Zn", 0.1353, 0.0097, 0.4981], ["O", 0.0802, 0.1217, 0.3857], ["O", 0.2224, 0.0378, 0.0179], ["O", 0.9425, 0.4273, 0.0743], ["O", 0.7535, 0.9203, 0.3235], ["La", 0.4758, 0.3078, 0.9195], ["La", 0.6496, 0.1479, 0.1556], ["O", 0.7965, 0.6084, 0.7081], ["O", 0.9017, 0.2191, 0.5163], ["La", 0.9558, 0.4898, 0.6464], ["O", 0.6111, 0.6788, 0.236], ["La", 0.3266, 0.8291, 0.9762], ["La", 0.1393, 0.4774, 0.958], ["Zn", 0.5488, 0.2356, 0.6716], ["La", 0.0306, 0.7907, 0.125], ["La", 0.3034, 0.2984, 0.1691], ["La", 0.5935, 0.9774, 0.8147], ["O", 0.4888, 0.5115, 0.8261], ["O", 0.2307, 0.8306, 0.1685], ["O", 0.8021, 0.9865, 0.5735], ["Zn", 0.4003, 0.5732, 0.9459], ["La", 0.0256, 0.5008, 0.2618], ["O", 0.7127, 0.5435, 0.9902], ["O", 0.6445, 0.2792, 0.5358], ["La", 0.856, 0.6579, 0.8911], ["O", 0.2599, 0.6075, 0.8621], ["O", 0.3195, 0.6286, 0.338], ["O", 0.1867, 0.3949, 0.3049], ["O", 0.5538, 0.0844, 0.3344], ["La", 0.2736, 0.1552, 0.7662], ["Zn", 0.0988, 0.9737, 0.8903], ["O", 0.4585, 0.3894, 0.2946], ["O", 0.7012, 0.7375, 0.4817], ["O", 0.6426, 0.2492, 0.8076], ["Zn", 0.0331, 0.2655, 0.763], ["O", 0.1303, 0.3568, 0.6758], ["O", 0.3916, 0.44, 0.054], ["Zn", 0.3888, 0.0657, 0.0194], ["Zn", 0.9286, 0.2624, 0.1464], ["O", 0.9809, 0.4301, 0.449], ["O", 0.3203, 0.1496, 0.3035], ["O", 0.2183, 0.902, 0.8058], ["O", 0.7262, 0.8033, 0.8661]]}, "structure_after_r2scan": {"lattice_angstrom": [[12.136, 0.475, 0.234], [0.475, 11.737, 0.274], [0.234, 0.274, 11.845]], "sites_fractional": [["O", 0.5727, 0.1147, 0.6234], ["La", 0.7686, 0.1619, 0.6776], ["La", 0.4211, 0.0107, 0.2918], ["O", 0.9635, 0.922, 0.9653], ["La", 0.4904, 0.6841, 0.3924], ["O", 0.9495, 0.7977, 0.7626], ["O", 0.0999, 0.2216, 0.1388], ["La", 0.7747, 0.3497, 0.9248], ["O", 0.4086, 0.3178, 0.7222], ["O", 0.7089, 0.983, 0.0927], ["La", 0.5426, 0.508, 0.1236], ["O", 0.4732, 0.8761, 0.432], ["O", 0.2479, 0.2903, 0.9341], ["O", 0.4564, 0.9216, 0.1256], ["Zn", 0.8169, 0.5353, 0.1197], ["La", 0.3535, 0.5074, 0.6622], ["O", 0.2476, 0.9176, 0.3991], ["O", 0.8156, 0.5101, 0.2836], ["La", 0.6085, 0.6565, 0.6824], ["O", 0.9948, 0.9607, 0.2216], ["O", 0.3948, 0.6611, 0.0599], ["La", 0.1614, 0.2762, 0.4641], ["O", 0.4383, 0.1048, 0.8679], ["Zn", 0.8397, 0.9123, 0.8069], ["O", 0.6228, 0.3298, 0.0499], ["O", 0.242, 0.0749, 0.597], ["O", 0.489, 0.5876, 0.5598], ["O", 0.0263, 0.8985, 0.5088], ["O", 0.3251, 0.3863, 0.5027], ["O", 0.9885, 0.6904, 0.3135], ["La", 0.1278, 0.7121, 0.7421], ["Zn", 0.3211, 0.4753, 0.361], ["La", 0.6235, 0.8161, 0.0585], ["O", 0.4628, 0.1763, 0.1182], ["O", 0.775, 0.0571, 0.8482], ["O", 0.5263, 0.8536, 0.661], ["O", 0.8273, 0.2232, 0.2706], ["La", 0.8802, 0.7865, 0.5758], ["O", 0.015, 0.5492, 0.8258], ["La", 0.78, 0.7121, 0.3127], ["Zn", 0.1551, 0.17, 0.9938], ["O", 0.0425, 0.6469, 0.5769], ["O", 0.8406, 0.7041, 0.1015], ["O", 0.4959, 0.8486, 0.9141], ["La", 0.1599, 0.0215, 0.2254], ["La", 0.3459, 0.8889, 0.5973], ["O", 0.1299, 0.5922, 0.1067], ["Zn", 0.8395, 0.0342, 0.9995], ["La", 0.9056, 0.0471, 0.3797], ["La", 0.4835, 0.2672, 0.4344], ["O", 0.2642, 0.7225, 0.5896], ["La", 0.6326, 0.9499, 0.5014], ["Zn", 0.2619, 0.6566, 0.1655], ["O", 0.8402, 0.1944, 0.0369], ["La", 0.1485, 0.7464, 0.4219], ["O", 0.0993, 0.1229, 0.8501], ["O", 0.8844, 0.3105, 0.7506], ["La", 0.8023, 0.3481, 0.416], ["Zn", 0.1384, 0.0088, 0.5011], ["O", 0.083, 0.1224, 0.3886], ["O", 0.2575, 0.0413, 0.0455], ["O", 0.9466, 0.4264, 0.0797], ["O", 0.7983, 0.89, 0.4011], ["La", 0.4782, 0.2992, 0.9163], ["La", 0.6669, 0.1605, 0.1632], ["O", 0.8056, 0.6045, 0.6998], ["O", 0.8631, 0.1825, 0.514], ["La", 0.9686, 0.4762, 0.6448], ["O", 0.6051, 0.6792, 0.2273], ["La", 0.3231, 0.8461, 0.9884], ["La", 0.1295, 0.463, 0.9603], ["Zn", 0.557, 0.2844, 0.6668], ["La", 0.0093, 0.794, 0.1243], ["La", 0.3051, 0.2989, 0.1664], ["La", 0.5868, 0.9726, 0.7968], ["O", 0.4866, 0.544, 0.8006], ["O", 0.1976, 0.8207, 0.1574], ["O", 0.7663, 0.9438, 0.6459], ["Zn", 0.3823, 0.5716, 0.9254], ["La", 0.0225, 0.4995, 0.2631], ["O", 0.7157, 0.5401, 0.9967], ["O", 0.6371, 0.3294, 0.5277], ["La", 0.8474, 0.6591, 0.8855], ["O", 0.246, 0.5752, 0.8418], ["O", 0.3069, 0.636, 0.325], ["O", 0.1946, 0.4053, 0.2995], ["O", 0.5761, 0.1002, 0.3482], ["La", 0.2782, 0.1817, 0.7553], ["Zn", 0.082, 0.9609, 0.8689], ["O", 0.4626, 0.4064, 0.2826], ["O", 0.6753, 0.715, 0.4869], ["O", 0.6448, 0.2882, 0.8009], ["Zn", 0.023, 0.2362, 0.7622], ["O", 0.1277, 0.3189, 0.6702], ["O", 0.3901, 0.434, 0.0383], ["Zn", 0.4196, 0.0597, 0.0256], ["Zn", 0.9384, 0.2584, 0.1408], ["O", 0.9863, 0.4063, 0.453], ["O", 0.325, 0.1853, 0.3367], ["O", 0.2097, 0.8732, 0.8153], ["O", 0.7203, 0.8119, 0.8705]]}, "run_times": ["r²SCAN and HSE06 on the channel's crystal in our DFT code (8 atoms): 8 s on 16 vCPUs (Intel Xeon).", "melt, quench and vibrations of the glass with PET-MAD, 6 runs (101 atoms): 1,737 to 2,288 s each on 4 vCPUs (AMD EPYC).", "r²SCAN relaxation of the glass in our DFT code, 6 runs (101 atoms): 233 to 1,755 s each on 16 vCPUs (AMD EPYC, Intel Xeon).", "levels of the glass in our DFT code, once with HSE06 and twice with dielectric-dependent PBE0, 6 runs (101 atoms): 475 to 883 s each on 16 vCPUs (AMD EPYC, Intel Xeon).", "melt and quench of the insulator on the channel with PET-MAD, 10 runs (274 atoms): 927 to 1,659 s each on 16 vCPUs (AMD EPYC, Intel Xeon).", "r²SCAN relaxation of the stack in our DFT code, 10 runs (370 atoms): 252 to 1,407 s each on 16 vCPUs (AMD EPYC, Intel Xeon)."]}